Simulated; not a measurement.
{"title": "Rh dissolved in TiB₂", "series": ["Guests in TiB₂, between the sites", "Guests in TiB₂, on the B site", "Guests in TiB₂, on the Ti site", "Rh in conducting borides, oxides and phosphides, between the sites", "Rh in conducting borides, oxides and phosphides, on a metal's site", "Rh in conducting borides, oxides and phosphides, on a non-metal's site"], "method": "Plane-wave PAW DFT in our DFT code, in a neutral periodic cell of the ideal crystal, of fixed size, at 0 K, with no zero-point energy or spin–orbit coupling. The learned potential PET-OMat-S 1.0 proposed starting structures, and gives none of the values. r²SCAN relaxed them with quicker settings: a 2×2×2 k-mesh, a smearing of 0.2 eV, coarser grids, larger cores for a host's late metals, and plane waves that fade out around 390 eV. r²SCAN's energies are single points at those structures, on a 6×6×5 mesh (interpolated from a coarser one) with that cutoff at 450 eV and a search for lower electronic and magnetic states, and are extrapolated from a smearing of 0.1 eV to none. PBEsol, RPBE and optB86b-vdW gave single points on the coarse mesh, with spin only where r²SCAN has moments and with those structures stretched to each one's own lattice, and take r²SCAN's correction for the mesh.", "definitions": "A solution energy is that of putting one guest atom in the crystal, and is positive where that costs energy. The guest comes from face-centred cubic Rh. A removed host atom goes to a reservoir at either of two limits. Each is where the host meets that pure element (hexagonal close-packed Ti; α-rhombohedral B) or, if that comes first, where the other element's vacancies cost nothing. Each method has its own limits, which are named as in r²SCAN. These are outer bounds, which ignore antisites, the host's other compounds and any that the guest would form. A relaxation volume is by how much the defect would swell the crystal at a fixed shape (which the bulk modulus also assumes), from the cell's pressure. The strain energy is roughly what that swelling would take off the solution energy, and hasn't been taken off. A route's highest saddle includes the making of any vacancy, and so is its activation energy in equilibrium, along its easiest direction. Routes and sites that aren't listed aren't compared, and may be lower.", "known_errors": "These solution energies haven't been checked against measurements. Interstitials' barriers in compounds haven't been checked against measurements. In compounds, activation energies were on average 51% off the measured ones, and 9 of 10 were too high. That misses our mark for the values. In tests, a final mesh 1.6 times as dense moved 9 solution energies by 0.03 eV on average (0.9% of their size, and 0.06 eV at most). Cells of twice the size moved 15 solution energies by 0.05 eV on average (1.4% of their size, and 0.19 eV at most). VASP in our DFT code's place moved 9 solution energies by 0.01 eV on average (0.3% of their size, and 0.03 eV at most).", "doubts": ["Some of these results are doubtful; see the notes after them."], "host": {"name": "TiB₂", "structure": "AlB₂ type", "space_group": "P6/mmm (191)", "r²SCAN lattice constants, Å": [3.025, 3.025, 3.222], "r²SCAN bulk modulus, GPa": 263, "supercell": "192 sites, at least 12.1 Å from their images", "formation energy, eV per atom": {"r²SCAN": -1.12, "PBEsol": -1.13, "RPBE": -1.04, "optB86b-vdW": -1.1}, "r²SCAN mean Bader charges, e": {"Ti": 1.54, "B": -0.77}, "r²SCAN chemical potentials, in eV from the pure elements'": {"Ti-rich": {"Ti": 0.0, "B": -1.68}, "B-rich": {"Ti": -3.36, "B": 0.0}}}, "sites": {"on the Ti site": {"solution energy, eV": {"against pure Ti": {"r²SCAN": 4.67, "PBEsol": 4.54, "RPBE": 4.3, "optB86b-vdW": 4.51}, "Ti-rich": {"r²SCAN": 4.67, "PBEsol": 4.54, "RPBE": 4.3, "optB86b-vdW": 4.51}, "B-rich": {"r²SCAN": 1.3, "PBEsol": 1.16, "RPBE": 1.2, "optB86b-vdW": 1.22}}, "agreement": "r²SCAN, PBEsol, RPBE and optB86b-vdW put its value against pure Ti from 4.30 to 4.67 eV, a spread of 8% of r²SCAN's value.", "in r²SCAN": {"guest's nearest atoms' distances, Å": {"B": [2.4, 2.4, 2.4, 2.4, 2.4, 2.4, 2.4, 2.4, 2.4, 2.4, 2.4, 2.4], "Ti": [3.03, 3.03, 3.03, 3.03, 3.03, 3.03]}, "guest's Bader charge, e": 0.1, "guest's Bader volume, Å³": 13.3, "guest's moment, μB": 0.0, "relaxation volume, Å³": 1.1, "those distances in the perfect crystal, Å": {"B": [2.38, 2.38, 2.38, 2.38, 2.38, 2.38, 2.38, 2.38, 2.38, 2.38, 2.38, 2.38], "Ti": [3.02, 3.02, 3.02, 3.02, 3.02, 3.02]}, "guest's distance from the site, Å": 0.0, "largest move of a host atom, Å": 0.03, "strain energy of the fixed cell, eV": 0.0, "atoms around the guest (x y z from it, Å)": "B 0.00 1.75 1.64; B 1.52 0.88 1.64; B -1.52 0.88 1.64; B -1.52 0.88 -1.64; B 1.52 0.88 -1.64; B -1.52 -0.88 1.64; B 0.00 1.75 -1.64; B 1.52 -0.88 1.64; B 0.00 -1.75 1.64; B 0.00 -1.75 -1.64; B 1.52 -0.88 -1.64; B -1.52 -0.88 -1.65; Ti -1.51 2.62 0.00; Ti -3.03 0.00 0.00; Ti 3.03 0.00 0.00; Ti 1.51 -2.62 0.00; Ti 1.51 2.62 0.00; Ti -1.51 -2.62 0.00; Ti 0.00 0.00 3.25; Ti 0.00 0.00 -3.25"}}, "on the B site": {"solution energy, eV": {"against pure B": {"r²SCAN": 5.79, "PBEsol": 6.0, "RPBE": 5.61, "optB86b-vdW": 5.84}, "Ti-rich": {"r²SCAN": 4.11, "PBEsol": 4.31, "RPBE": 4.06, "optB86b-vdW": 4.2}, "B-rich": {"r²SCAN": 5.79, "PBEsol": 6.0, "RPBE": 5.61, "optB86b-vdW": 5.84}}, "agreement": "r²SCAN, PBEsol, RPBE and optB86b-vdW put its value against pure B from 5.61 to 6.00 eV, a spread of 7% of r²SCAN's value.", "in r²SCAN": {"guest's nearest atoms' distances, Å": {"B": [1.96, 1.96, 1.96], "Ti": [2.48, 2.48, 2.48, 2.48, 2.48, 2.48]}, "guest's Bader charge, e": -1.42, "guest's Bader volume, Å³": 15.4, "guest's moment, μB": 0.0, "relaxation volume, Å³": 16.2, "those distances in the perfect crystal, Å": {"B": [1.75, 1.75, 1.75]}, "guest's distance from the site, Å": 0.0, "largest move of a host atom, Å": 0.21, "strain energy of the fixed cell, eV": 0.13, "atoms around the guest (x y z from it, Å)": "B -1.69 0.98 0.00; B 1.70 0.98 0.00; B 0.00 -1.96 0.00; Ti -1.58 -0.91 -1.68; Ti -1.58 -0.91 1.68; Ti 1.58 -0.91 1.68; Ti 0.00 1.83 1.68; Ti 1.58 -0.91 -1.68; Ti 0.00 1.83 -1.68; B -3.07 0.00 0.00; B -1.53 -2.66 0.00; B -1.54 2.66 0.00; B 1.54 -2.66 0.00; B 1.54 2.66 0.00; B 3.07 0.00 0.00; B 0.00 0.00 3.22; B 0.00 0.00 -3.22; B -3.03 -1.75 0.00"}}, "added, as an interstitial": {"solution energy, eV": {"r²SCAN": 9.64, "PBEsol": 9.62, "RPBE": 9.25, "optB86b-vdW": 9.51}, "agreement": "r²SCAN, PBEsol, RPBE and optB86b-vdW put it from 9.25 to 9.64 eV, a spread of 4% of r²SCAN's value.", "in r²SCAN": {"form": "The guest is on a site of B, 0.06 Å from its centre. An atom of B (2.0 Å from the guest) lies off the sites, 1.69 Å from an atom of B.", "guest's nearest atoms' distances, Å": {"B": [1.95, 1.97, 1.97, 1.99], "Ti": [2.46, 2.51, 2.51, 2.52]}, "guest's Bader charge, e": -1.23, "guest's Bader volume, Å³": 14.7, "guest's moment, μB": 0.0, "relaxation volume, Å³": 24.5, "atoms around the guest (x y z from it, Å)": "B 1.69 0.98 0.06; B -1.70 0.99 0.07; B 0.01 -1.97 0.07; B 1.03 0.60 -1.59; Ti -1.61 -0.93 -1.62; Ti 1.56 -0.93 1.73; Ti -0.02 1.82 1.73; Ti -1.59 -0.92 1.72; Ti 1.69 -1.21 -1.60; Ti -0.20 2.07 -1.61; B -1.54 -2.67 0.06; B -3.08 0.00 0.06; B 1.51 2.69 0.09; B 3.09 -0.03 0.09; B 0.01 0.00 -3.09; B 1.53 -2.71 0.10; B -1.58 2.68 0.10; B -0.02 -0.01 3.27", "strain energy of the fixed cell, eV": 0.3}}}, "compared": {"Ti-rich": {"lowest of these sites": {"r²SCAN": "B site", "PBEsol": "B site", "RPBE": "B site", "optB86b-vdW": "B site"}, "each route's highest saddle over the guest on its lowest site, eV": {"as an interstitial": {"r²SCAN": 6.28, "PBEsol": 6.14, "RPBE": 5.98, "optB86b-vdW": 6.04}, "by Ti vacancies": {"r²SCAN": 10.54, "PBEsol": 10.78, "RPBE": 9.76, "optB86b-vdW": 10.35}}, "lowest of these routes": {"r²SCAN": "as an interstitial", "PBEsol": "as an interstitial", "RPBE": "as an interstitial", "optB86b-vdW": "as an interstitial"}}, "B-rich": {"lowest of these sites": {"r²SCAN": "Ti site", "PBEsol": "Ti site", "RPBE": "Ti site", "optB86b-vdW": "Ti site"}, "each route's highest saddle over the guest on its lowest site, eV": {"as an interstitial": {"r²SCAN": 9.09, "PBEsol": 9.29, "RPBE": 8.84, "optB86b-vdW": 9.02}, "by Ti vacancies": {"r²SCAN": 6.62, "PBEsol": 7.15, "RPBE": 6.4, "optB86b-vdW": 6.75}}, "lowest of these routes": {"r²SCAN": "by Ti vacancies", "PBEsol": "by Ti vacancies", "RPBE": "by Ti vacancies", "optB86b-vdW": "by Ti vacancies"}}}, "notes_on_the_results": {"doubts": ["The route as an interstitial has doubts, which its own record lists.", "The route by Ti vacancies has doubts, which its own record lists."]}, "run_times": ["r²SCAN relaxation of the perfect supercell, in our DFT code (192 atoms): 76 s on 16 vCPUs (AMD EPYC).", "r²SCAN single points at the full cutoff, on the fine mesh with a search for lower electronic states, and on the coarse mesh, in our DFT code (192 atoms): 765 s on 16 vCPUs (AMD EPYC).", "single points in PBEsol, RPBE, optB86b-vdW, in our DFT code (192 atoms): 139 s on 8 vCPUs (AMD EPYC).", "relaxations of a reference crystal or molecule in each functional, in our DFT code, 8 runs (1 to 36 atoms): 6 to 37 s each on 8 vCPUs (AMD EPYC).", "a search for single sites' forms with the learned potential PET-OMat-S 1.0, which only proposes structures, 2 runs (192 atoms): 71 to 78 s each on 4 vCPUs (Intel Xeon).", "r²SCAN relaxations of one site, in our DFT code, 2 runs (192 atoms): 312 to 360 s each on 8 vCPUs (AMD EPYC 9755).", "r²SCAN single points at the full cutoff, on the fine mesh with a search for lower electronic states, and on the coarse mesh, in our DFT code, 8 runs (192 to 193 atoms): 33 to 43 s each on one H100.", "single points in PBEsol, RPBE, optB86b-vdW, in our DFT code, 3 runs (192 to 193 atoms): 10 to 34 s each on one H100.", "a search for forms and paths with the learned potential PET-OMat-S 1.0, which only proposes structures (193 atoms): 2,234 s on 8 vCPUs (AMD EPYC).", "a stretch of the search for the lowest path, which is many r²SCAN relaxations and elastic bands, in our DFT code (193 atoms): 396 s on one H100."]}